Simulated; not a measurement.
{"series": "Core levels after a step on several surfaces: first Ta(NMe₂)₅ binds at X–H and loses NMe₂ as HNMe₂; and in this step H₂O replaces the grafted group's NMe₂ with OH, releasing HNMe₂", "what_changes": "the surface", "about": "These values are gathered from the members' own records, and the series may have further members that aren't given here. A pair of members is compared in the methods that have both. The methods disagree on it if two put it in opposite orders, each by more than any stated margin, and it's otherwise too close to tell if one is within that margin. Signs are counted likewise. A percentage is null where the mean size is within the margin. Agreement between methods doesn't show that they're right.", "quantities": [{"quantity": "Ta 4f7/2 binding energy from the clean face's vacuum level, in eV", "methods_and_checks": ["Plane-wave PAW DFT in VASP 6.6.1, as the difference of total energies with and without a core hole, corrected on a surface for the hole's periodic images. Each functional takes the same structure, which r²SCAN+rVV10 in our DFT code relaxed, mostly from a learned potential's proposal. Each element's binding energies are tied to one measured line, so the functionals' agreement on their size shows little, and it's their changes between members that test them. The runs have a frozen core, and on our test molecules r²SCAN's 2p shifts of Al, Si, P and S were on average 6 to 7% larger than all-electron PySCF's, by up to 0.6 eV, and some metals' were off by as large a share or more. A small shift whose initial- and final-state parts nearly cancel can be off by a larger one. A member with unlike atoms of an element gives the sort that its note names. Unless the quantity names an element, that atom can be of another element from one member to the next, as the one that binds comes first. Outside metals each face has its own zero, its vacuum level, so a change of binding energy between faces includes that of their potentials, and spectra wouldn't show it as it stands. Members can differ in their site and coverage, and their own records have the known errors."], "members": [{"member": "amorphous InGaZnO₄ with 6.9 OH per nm²", "note": "4f7/2 of Ta in C6H19N3OTa, bonded to O and 3 N, and to 2 O of the surface; its sort is unchecked against measurements", "r²SCAN": 30.14, "HSE06": 30.19, "PBEsol": 29.57}, {"member": "amorphous Ta₂O₅ with 4.7 OH per nm²", "note": "4f7/2 of Ta in C6H19N3OTa, bonded to 3 N and O, and to 2 O of the surface; its sort is unchecked against measurements", "r²SCAN": 29.82, "HSE06": 29.82, "PBEsol": 29.26}, {"member": "hydroxylated hexagonal La₂O₃(0001), with 10.0 OH per nm²", "note": "4f7/2 of Ta in C6H19N3OTa, bonded to 3 N and O, and to 2 O of the surface; its own record has a doubt; its sort is unchecked against measurements. Its energy was slow to settle, as La₂O₃'s is without a hole too.", "r²SCAN": 28.5, "HSE06": 28.51, "PBEsol": 27.96}, {"member": "hydroxylated monoclinic HfO₂(-111), with 2.3 terminal OH and 2.3 bridging OH per nm²", "note": "4f7/2 of Ta in C6H19N3OTa, bonded to O and 3 N, and to 2 O of the surface; its sort is unchecked against measurements", "r²SCAN": 30.62, "HSE06": 30.64, "PBEsol": 30.07}, {"member": "α-cristobalite SiO₂(101) with 4.9 single silanols per nm²", "note": "4f7/2 of Ta in C6H19N3OTa, bonded to 3 N and O, and to O of the surface; its sort is unchecked against measurements", "r²SCAN": 30.75, "HSE06": 30.72, "PBEsol": 30.23}], "agreement": {"margin": 0.1, "all methods": {"on_each_member's_sign": {"agree": 5, "disagree": 0}, "on_each_pair's_order": {"agree": 9, "disagree": 0, "too_close_to_tell": 1}}, "HSE06 against r²SCAN": {"on_each_member's_sign": {"agree": 5, "disagree": 0}, "on_each_pair's_order": {"agree": 9, "disagree": 0, "too_close_to_tell": 1}, "mean_difference": 0.01, "mean_absolute_difference_as_percent_of_the_mean_size": 0.1, "mean_absolute_difference_in_changes_between_members_as_percent_of_their_mean_size": 3.4}, "PBEsol against r²SCAN": {"on_each_member's_sign": {"agree": 5, "disagree": 0}, "on_each_pair's_order": {"agree": 10, "disagree": 0}, "mean_difference": -0.548, "mean_absolute_difference_as_percent_of_the_mean_size": 1.8, "mean_absolute_difference_in_changes_between_members_as_percent_of_their_mean_size": 2.3}}}, {"quantity": "N 1s binding energy from the clean face's vacuum level, in eV", "methods_and_checks": ["Plane-wave PAW DFT in VASP 6.6.1, as the difference of total energies with and without a core hole, corrected on a surface for the hole's periodic images. Each functional takes the same structure, which r²SCAN+rVV10 in our DFT code relaxed, mostly from a learned potential's proposal. Each element's binding energies are tied to one measured line, so the functionals' agreement on their size shows little, and it's their changes between members that test them. The runs have a frozen core, and on our test molecules r²SCAN's 2p shifts of Al, Si, P and S were on average 6 to 7% larger than all-electron PySCF's, by up to 0.6 eV, and some metals' were off by as large a share or more. A small shift whose initial- and final-state parts nearly cancel can be off by a larger one. A member with unlike atoms of an element gives the sort that its note names. Unless the quantity names an element, that atom can be of another element from one member to the next, as the one that binds comes first. Outside metals each face has its own zero, its vacuum level, so a change of binding energy between faces includes that of their potentials, and spectra wouldn't show it as it stands. Members can differ in their site and coverage, and their own records have the known errors."], "members": [{"member": "amorphous InGaZnO₄ with 6.9 OH per nm²", "note": "1s of N in C6H19N3OTa, bonded to 2 C and Ta, and to Ga of the surface; its sort is unchecked against measurements", "r²SCAN": 403.19, "HSE06": 403.32, "PBEsol": 403.3}, {"member": "amorphous Ta₂O₅ with 4.7 OH per nm²", "note": "1s of N in C6H19N3OTa, bonded to 2 C and Ta; its sort is unchecked against measurements", "r²SCAN": 402.87, "HSE06": 402.96, "PBEsol": 403.01}, {"member": "hydroxylated hexagonal La₂O₃(0001), with 10.0 OH per nm²", "note": "1s of N in C6H19N3OTa, bonded to 2 C and Ta; the mean of 1 at 400.87 and 2 at 401.37 in r²SCAN; its own record has a doubt; its sort is unchecked against measurements. At least one line's energy was slow to settle, as La₂O₃'s is without a hole too.", "r²SCAN": 401.2, "HSE06": 401.25, "PBEsol": 401.37}, {"member": "hydroxylated monoclinic HfO₂(-111), with 2.3 terminal OH and 2.3 bridging OH per nm²", "note": "1s of N in C6H19N3OTa, bonded to 2 C and Ta, and to Hf of the surface; its sort is unchecked against measurements", "r²SCAN": 403.24, "HSE06": 403.35, "PBEsol": 403.38}, {"member": "α-cristobalite SiO₂(101) with 4.9 single silanols per nm²", "note": "1s of N in C6H19N3OTa, bonded to 2 C and Ta; the mean of 1 at 403.60 and 2 at 404.03 in r²SCAN; its sort is unchecked against measurements", "r²SCAN": 403.89, "HSE06": 403.95, "PBEsol": 404.04}], "agreement": {"margin": 0.1, "all methods": {"on_each_member's_sign": {"agree": 5, "disagree": 0}, "on_each_pair's_order": {"agree": 9, "disagree": 0, "too_close_to_tell": 1}}, "HSE06 against r²SCAN": {"on_each_member's_sign": {"agree": 5, "disagree": 0}, "on_each_pair's_order": {"agree": 9, "disagree": 0, "too_close_to_tell": 1}, "mean_difference": 0.088, "mean_absolute_difference_as_percent_of_the_mean_size": 0.0, "mean_absolute_difference_in_changes_between_members_as_percent_of_their_mean_size": 3.7}, "PBEsol against r²SCAN": {"on_each_member's_sign": {"agree": 5, "disagree": 0}, "on_each_pair's_order": {"agree": 9, "disagree": 0, "too_close_to_tell": 1}, "mean_difference": 0.142, "mean_absolute_difference_as_percent_of_the_mean_size": 0.0, "mean_absolute_difference_in_changes_between_members_as_percent_of_their_mean_size": 2.3}}}, {"quantity": "O 1s binding energy from the clean face's vacuum level, in eV", "methods_and_checks": ["Plane-wave PAW DFT in VASP 6.6.1, as the difference of total energies with and without a core hole, corrected on a surface for the hole's periodic images. Each functional takes the same structure, which r²SCAN+rVV10 in our DFT code relaxed, mostly from a learned potential's proposal. Each element's binding energies are tied to one measured line, so the functionals' agreement on their size shows little, and it's their changes between members that test them. The runs have a frozen core, and on our test molecules r²SCAN's 2p shifts of Al, Si, P and S were on average 6 to 7% larger than all-electron PySCF's, by up to 0.6 eV, and some metals' were off by as large a share or more. A small shift whose initial- and final-state parts nearly cancel can be off by a larger one. A member with unlike atoms of an element gives the sort that its note names. Unless the quantity names an element, that atom can be of another element from one member to the next, as the one that binds comes first. Outside metals each face has its own zero, its vacuum level, so a change of binding energy between faces includes that of their potentials, and spectra wouldn't show it as it stands. Members can differ in their site and coverage, and their own records have the known errors."], "members": [{"member": "amorphous InGaZnO₄ with 6.9 OH per nm²", "note": "1s of O in C6H19N3OTa, bonded to H and Ta; its sort is unchecked against measurements", "r²SCAN": 536.26, "HSE06": 536.27, "PBEsol": 536.25}, {"member": "amorphous Ta₂O₅ with 4.7 OH per nm²", "note": "1s of O in C6H19N3OTa, bonded to H and Ta; its sort is unchecked against measurements", "r²SCAN": 535.98, "HSE06": 535.99, "PBEsol": 535.97}, {"member": "hydroxylated hexagonal La₂O₃(0001), with 10.0 OH per nm²", "note": "1s of O in C6H19N3OTa, bonded to H and Ta, and to 2 La of the surface; its own record has a doubt; its sort is unchecked against measurements. Its energy was slow to settle, as La₂O₃'s is without a hole too.", "r²SCAN": 534.67, "HSE06": 534.67, "PBEsol": 534.67}, {"member": "hydroxylated monoclinic HfO₂(-111), with 2.3 terminal OH and 2.3 bridging OH per nm²", "note": "1s of O in C6H19N3OTa, bonded to H and Ta, and to Hf of the surface; its sort is unchecked against measurements", "r²SCAN": 536.46, "HSE06": 536.47, "PBEsol": 536.48}, {"member": "α-cristobalite SiO₂(101) with 4.9 single silanols per nm²", "note": "1s of O in C6H19N3OTa, bonded to H and Ta; its sort is unchecked against measurements", "r²SCAN": 536.82, "HSE06": 536.82, "PBEsol": 536.86}], "agreement": {"margin": 0.1, "all methods": {"on_each_member's_sign": {"agree": 5, "disagree": 0}, "on_each_pair's_order": {"agree": 10, "disagree": 0}}, "HSE06 against r²SCAN": {"on_each_member's_sign": {"agree": 5, "disagree": 0}, "on_each_pair's_order": {"agree": 10, "disagree": 0}, "mean_difference": 0.006, "mean_absolute_difference_as_percent_of_the_mean_size": 0.0, "mean_absolute_difference_in_changes_between_members_as_percent_of_their_mean_size": 0.6}, "PBEsol against r²SCAN": {"on_each_member's_sign": {"agree": 5, "disagree": 0}, "on_each_pair's_order": {"agree": 10, "disagree": 0}, "mean_difference": 0.008, "mean_absolute_difference_as_percent_of_the_mean_size": 0.0, "mean_absolute_difference_in_changes_between_members_as_percent_of_their_mean_size": 2.7}}}, {"quantity": "C 1s binding energy from the clean face's vacuum level, in eV", "methods_and_checks": ["Plane-wave PAW DFT in VASP 6.6.1, as the difference of total energies with and without a core hole, corrected on a surface for the hole's periodic images. Each functional takes the same structure, which r²SCAN+rVV10 in our DFT code relaxed, mostly from a learned potential's proposal. Each element's binding energies are tied to one measured line, so the functionals' agreement on their size shows little, and it's their changes between members that test them. The runs have a frozen core, and on our test molecules r²SCAN's 2p shifts of Al, Si, P and S were on average 6 to 7% larger than all-electron PySCF's, by up to 0.6 eV, and some metals' were off by as large a share or more. A small shift whose initial- and final-state parts nearly cancel can be off by a larger one. A member with unlike atoms of an element gives the sort that its note names. Unless the quantity names an element, that atom can be of another element from one member to the next, as the one that binds comes first. Outside metals each face has its own zero, its vacuum level, so a change of binding energy between faces includes that of their potentials, and spectra wouldn't show it as it stands. Members can differ in their site and coverage, and their own records have the known errors."], "members": [{"member": "amorphous InGaZnO₄ with 6.9 OH per nm²", "note": "1s of C in C6H19N3OTa, bonded to 3 H and N; its sort is unchecked against measurements", "r²SCAN": 290.18, "HSE06": 290.25, "PBEsol": 290.07}, {"member": "amorphous Ta₂O₅ with 4.7 OH per nm²", "note": "1s of C in C6H19N3OTa, bonded to 3 H and N; its sort is unchecked against measurements", "r²SCAN": 290.28, "HSE06": 290.33, "PBEsol": 290.23}, {"member": "hydroxylated hexagonal La₂O₃(0001), with 10.0 OH per nm²", "note": "1s of C in C6H19N3OTa, bonded to 3 H and N; its own record has a doubt; its sort is unchecked against measurements. Its energy was slow to settle, as La₂O₃'s is without a hole too.", "r²SCAN": 289.2, "HSE06": 289.22, "PBEsol": 289.17}, {"member": "hydroxylated monoclinic HfO₂(-111), with 2.3 terminal OH and 2.3 bridging OH per nm²", "note": "1s of C in C6H19N3OTa, bonded to 3 H and N; its sort is unchecked against measurements", "r²SCAN": 290.49, "HSE06": 290.53, "PBEsol": 290.44}, {"member": "α-cristobalite SiO₂(101) with 4.9 single silanols per nm²", "note": "1s of C in C6H19N3OTa, bonded to 3 H and N; its sort is unchecked against measurements", "r²SCAN": 291.26, "HSE06": 291.29, "PBEsol": 291.23}], "agreement": {"margin": 0.1, "all methods": {"on_each_member's_sign": {"agree": 5, "disagree": 0}, "on_each_pair's_order": {"agree": 9, "disagree": 0, "too_close_to_tell": 1}}, "HSE06 against r²SCAN": {"on_each_member's_sign": {"agree": 5, "disagree": 0}, "on_each_pair's_order": {"agree": 9, "disagree": 0, "too_close_to_tell": 1}, "mean_difference": 0.042, "mean_absolute_difference_as_percent_of_the_mean_size": 0.0, "mean_absolute_difference_in_changes_between_members_as_percent_of_their_mean_size": 2.7}, "PBEsol against r²SCAN": {"on_each_member's_sign": {"agree": 5, "disagree": 0}, "on_each_pair's_order": {"agree": 9, "disagree": 0, "too_close_to_tell": 1}, "mean_difference": -0.054, "mean_absolute_difference_as_percent_of_the_mean_size": 0.0, "mean_absolute_difference_in_changes_between_members_as_percent_of_their_mean_size": 4.1}}}, {"quantity": "shift from the substrate's own line, of a surface atom that the species has changed, in eV", "methods_and_checks": ["Plane-wave PAW DFT in VASP 6.6.1, as the difference of total energies with and without a core hole, corrected on a surface for the hole's periodic images. Each functional takes the same structure, which r²SCAN+rVV10 in our DFT code relaxed, mostly from a learned potential's proposal. Each element's binding energies are tied to one measured line, so the functionals' agreement on their size shows little, and it's their changes between members that test them. The runs have a frozen core, and on our test molecules r²SCAN's 2p shifts of Al, Si, P and S were on average 6 to 7% larger than all-electron PySCF's, by up to 0.6 eV, and some metals' were off by as large a share or more. A small shift whose initial- and final-state parts nearly cancel can be off by a larger one. A member with unlike atoms of an element gives the sort that its note names. Unless the quantity names an element, that atom can be of another element from one member to the next, as the one that binds comes first. Outside metals each face has its own zero, its vacuum level, so a change of binding energy between faces includes that of their potentials, and spectra wouldn't show it as it stands. Members can differ in their site and coverage, and their own records have the known errors."], "members": [{"member": "amorphous InGaZnO₄ with 6.9 OH per nm²", "note": "1s of surface O bonded to Zn and Ga, and to Ta of the species; its sort is unchecked against measurements", "r²SCAN": 0.31, "HSE06": 0.31, "PBEsol": 0.33}, {"member": "amorphous Ta₂O₅ with 4.7 OH per nm²", "note": "1s of surface O bonded to 2 Ta, and to Ta of the species; its sort is unchecked against measurements", "r²SCAN": -0.02, "HSE06": -0.02, "PBEsol": -0.05}, {"member": "hydroxylated hexagonal La₂O₃(0001), with 10.0 OH per nm²", "note": "1s of surface O bonded to 2 La, and to Ta of the species; its own record has a doubt; its sort is unchecked against measurements. Its energy was slow to settle, as La₂O₃'s is without a hole too.", "r²SCAN": 0.7, "HSE06": 0.74, "PBEsol": 0.6}, {"member": "hydroxylated monoclinic HfO₂(-111), with 2.3 terminal OH and 2.3 bridging OH per nm²", "note": "4f7/2 of surface Hf bonded to 6 O, and to O of the species; its sort is unchecked against measurements", "r²SCAN": -0.01, "HSE06": 0.0, "PBEsol": -0.02}, {"member": "α-cristobalite SiO₂(101) with 4.9 single silanols per nm²", "note": "1s of surface O bonded to Si, and to Ta of the species; its sort is unchecked against measurements", "r²SCAN": -1.28, "HSE06": -1.26, "PBEsol": -1.21}], "agreement": {"margin": 0.1, "all methods": {"on_each_member's_sign": {"agree": 3, "disagree": 0, "too_close_to_tell": 2}, "on_each_pair's_order": {"agree": 9, "disagree": 0, "too_close_to_tell": 1}}, "HSE06 against r²SCAN": {"on_each_member's_sign": {"agree": 3, "disagree": 0, "too_close_to_tell": 2}, "on_each_pair's_order": {"agree": 9, "disagree": 0, "too_close_to_tell": 1}, "mean_difference": 0.014, "mean_absolute_difference_as_percent_of_the_mean_size": 3.0, "mean_absolute_difference_in_changes_between_members_as_percent_of_their_mean_size": 2.3}, "PBEsol against r²SCAN": {"on_each_member's_sign": {"agree": 3, "disagree": 0, "too_close_to_tell": 2}, "on_each_pair's_order": {"agree": 9, "disagree": 0, "too_close_to_tell": 1}, "mean_difference": -0.01, "mean_absolute_difference_as_percent_of_the_mean_size": 9.9, "mean_absolute_difference_in_changes_between_members_as_percent_of_their_mean_size": 9.1}}}]}